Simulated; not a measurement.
{"formula": "Ca2CoRu3Ge4", "space_group": "P-4m2", "property": "plasma frequency and Fermi velocity", "method": {"name": "r²SCAN", "program": "The DFT code and BoltzTraP2 26.3.1", "known_error": "In our tests on 28 metals, its plasma frequencies missed the measured ones by 13% in the median and were mostly too high, most of all in the magnets Fe and FeSn, at 1.7 and 2.6 times the measured."}, "notes": ["BoltzTraP2 interpolated the bands from 117 irreducible k-points. The sums over the Fermi surface are at 300 K, without spin–orbit coupling. The plasma frequency is Drude's, unscreened. All electrons are taken to have one mean free path λ, which isn't calculated. Correlations that make electrons heavier are left out.", "These are the figures of the magnetic order that is given, and can change much with that order.", "The remaining notes are on the crystal's structure and ground state.", "r²SCAN puts the magnetic metals Cr, Fe and Co too low in energy beside many of their compounds, so one that has been made can seem unstable, most of all where that element is among its competing phases."], "caution": "The crystal's structure or ground state is in some doubt; see the notes after the results.", "values": {"plasma_frequency_eV": 2.82, "rms_fermi_velocity_1e5_m_per_s": 3.06, "resistivity_times_mean_free_path_1e-16_ohm_m2": 20.5, "lowest_plasma_frequency_eV": 2.62, "highest_plasma_frequency_eV": 2.92, "resistivity_times_mean_free_path_along_best_axis_1e-16_ohm_m2": 18.2, "resistivity_times_mean_free_path_along_worst_axis_1e-16_ohm_m2": 27.3}, "structure": {"cell": {"a": 4.161, "c": 10.157}, "sites": [["Ca", "2g", 0, 0.5, 0.2486], ["Co", "1a", 0, 0, 0], ["Ru", "1b", 0.5, 0.5, 0], ["Ru", "1c", 0.5, 0.5, 0.5], ["Ru", "1d", 0, 0, 0.5], ["Ge", "2g", 0, 0.5, 0.6214], ["Ge", "2g", 0, 0.5, 0.8839]], "relaxed_in": "r²SCAN", "starting_structure": "a calculated one, made by putting other elements into a structure from the Materials Project or the Crystallography Open Database and relaxing it with the learned potential PET-OMat"}, "ground_state": {"method": "r²SCAN", "program": "dft", "energy_above_hull_meV_per_atom": 15, "magnetic_order": "antiferromagnetic"}, "notes_on_the_results": {"notes": ["The plasma frequency is 2.92 eV in the ab plane and 2.62 along c, with a root mean square of 2.82. On their own k-mesh, these sums have 0.57 states per eV and atom at the Fermi level.", "The resistivity times λ is 18.2 × 10⁻¹⁶ Ω m² in the ab plane and 27.3 along c, with a harmonic mean of 20.5.", "The remaining notes are on the crystal's structure and ground state.", "Only some starts reach its moments, and DFT often gives such a metal moments that the real one lacks, so this one's may not be real."]}, "run_times": {"this_property": ["r²SCAN single point with band energies, 3 runs (20 atoms, 288 k-points, spin-polarised): from 1.7 min (bands at 46 k-points) to 4.7 min (bands at 320 k-points) on 16 vCPUs, summing to 8.9 min.", "BoltzTraP2, band interpolation and Boltzmann transport, 2 runs (20 atoms, 22 bands): 5 s (46 irreducible k-points) and 6 s (117 irreducible k-points) on 4 vCPUs (AMD EPYC).", "Together these used 2.4 vCPU-hours."]}}